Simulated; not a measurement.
{"formula": "Mg2Zr2Rh3", "space_group": "R-3m", "property": "Bader charges", "method": {"name": "r²SCAN, with Bader's analysis of the density", "program": "our DFT code", "known_error": "In our tests on over 100 crystals, our DFT code's and VASP's mean charges of an element differed by 0.01 e in the median, and by about 0.3 e at most, in perchlorates, where our DFT code's match a calculation with all the electrons."}, "notes": ["Sites are numbered by element in the order of the structure's list, and are given only where an element's atoms differ by 0.05 e or more.", "A Bader charge is not an oxidation state: in a salt it's usually smaller, and in an alloy it also counts how the atoms share the space.", "Our own script averages the atoms' charges, and gives any maximum of the density on a bond between two like atoms of a non-metal or metalloid to those atoms.", "Electrons between the atoms, as in an electride, count as an atom's unless the density has a maximum there."], "structure": {"cell": {"a": 4.565, "c": 21.322}, "sites": [["Mg", "6c", 0, 0, 0.1318], ["Zr", "6c", 0, 0, 0.3833], ["Rh", "3a", 0, 0, 0], ["Rh", "6c", 0, 0, 0.2586]], "relaxed_in": "r²SCAN", "starting_structure": "a calculated one from the Alexandria database"}, "values": {"mean_charges_e": {"Mg": 1.48, "Zr": 1.57, "Rh": -2.03}, "charges_of_unlike_sites_e": {"Rh1": -1.39, "Rh2": -2.35}, "mean_basin_volumes_Å3": {"Mg": 7.1, "Zr": 14.5, "Rh": 28.4}}, "ground_state": {"method": "r²SCAN", "program": "our DFT code", "energy_above_hull_meV_per_atom": 41, "magnetic_order": "none"}, "run_times": {"this_property": ["Our DFT code, r²SCAN single point with Bader charges (7 atoms, 864 k-points): 22 s on 4 vCPUs (AMD EPYC)."]}}